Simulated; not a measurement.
{"formula": "WMoB2", "space_group": "Pmc2_1", "property": "orbital make-up of the electronic states", "method": {"name": "r²SCAN, with Löwdin's projections of the states", "program": "our DFT code", "known_error": "In our tests on 61 crystals, our DFT code and VASP agreed within 0.05 eV on a centre and 1 point on a share nine times in ten, but another choice of orbitals often changes a share by 10 to 60% of itself, and typically moves a centre by 0.1 eV, or by 0.3 for an early metal's d and 0.7 for a metal's p."}, "notes": ["Our DFT code projects the states on free atoms' orbitals, made orthogonal by Löwdin's method, and our own script averages over energy, so counts and shares are approximate.", "A shell's centre is the mean energy of the middle 80% of its filled states, over all its element's atoms, and its marks are the means around their 10% and 90% points. Its count includes its share of the bonds, so a formally empty shell has one too.", "Energies are from the Fermi level, and states are counted down to −17 eV. A shell may have gaps between its marks, so its centre is a mean and needn't be a level. Weight in a distant band can pull a mark far out, and the centre too.", "Densities of states are of both spins, and are converged to about 5%, except beside narrow peaks and in dips. Those at the Fermi level are averaged over about 0.1 eV, so beside a steep edge they take in its tail.", "The rest of the states lies in shells that aren't named, such as most elements' outer s, or in no orbital, as between the atoms. Most metals' empty p shells aren't projected on, so their neighbours' counts and shares take in part of that weight.", "These states are calculated without spin–orbit coupling, which would split W 5d."], "values": {"filled_shells": {"W 5d": {"electrons_per_atom": 4.8, "centre_eV": -4.13, "lower_mark_eV": -8.2, "upper_mark_eV": -0.9}, "Mo 4d": {"electrons_per_atom": 5.2, "centre_eV": -3.92, "lower_mark_eV": -7.9, "upper_mark_eV": -0.8}, "B 2p": {"electrons_per_atom": 2.5, "centre_eV": -5.77, "lower_mark_eV": -10.0, "upper_mark_eV": -2.9}}, "states_at_the_fermi_level_per_eV_per_atom": 0.46, "mean_states_per_eV_per_atom_in_ranges_from_the_fermi_level": {"−1.5 to 0 eV": 0.32, "−0.3 to 0 eV": 0.42, "0 to 0.3 eV": 0.49, "0 to 1.5 eV": 0.5}, "shares_at_the_fermi_level_percent": {"Mo 4d": 46, "W 5d": 39, "B 2p": 11, "the rest": 4}, "states_at_the_fermi_level_per_eV_per_atom_of_its_element": {"W 5d": 0.72, "Mo 4d": 0.85, "B 2p": 0.1}}, "structure": {"cell": {"a": 3.071, "b": 4.514, "c": 5.976}, "sites": [["W", "2a", 0, 0.1359, 0], ["Mo", "2b", 0.5, 0.3614, 0.3578], ["B", "2a", 0, 0.3514, 0.6462], ["B", "2b", 0.5, 0.1493, 0.7129]], "relaxed_in": "r²SCAN", "starting_structure": "a calculated one from the Alexandria database"}, "ground_state": {"method": "r²SCAN", "program": "our DFT code", "energy_above_hull_meV_per_atom": 37, "magnetic_order": "none"}, "notes_on_the_results": {"notes": ["Within 1.5 eV of the Fermi level the density of states, per eV and atom and averaged over about 0.1 eV, is highest (0.59) at +0.60 eV. Within 1.5 eV of the Fermi level it is lowest (0.20) at the lower end of that range.", "The remaining notes are on the crystal's structure and ground state.", "The crystal lies 37 meV per atom above another structure of this formula, one from OQMD in space group I4_1md."]}, "run_times": {"this_property": ["Our DFT code, r²SCAN single point with density of states (8 atoms, 576 k-points, 3,465-point k-mesh for the density of states): 34 s on 16 vCPUs (Intel Xeon)."]}}